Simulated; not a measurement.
{"formula": "LaNiAuSi2", "space_group": "I-4m2", "property": "optical response and colour of a metal", "method": {"name": "r²SCAN", "program": "dft", "known_error": "In our tests on 21 metals, its reflectance near 633 nm missed the measured one by 4 percentage points in the median, but by 19 to 28 in copper, TiN and AuAl₂, and in an earlier test by 38 in VN."}, "notes": ["The spectrum is that of independent particles, without local fields or spin–orbit coupling. The free electrons' damping isn't calculated, but taken as 0.1 eV. The transitions between bands are smeared by 0.1 eV, and their lifetimes, which would smooth peaks and dips, are left out.", "A reflectance is a flat surface's at normal incidence, and the colour is that of its mirror reflection in daylight. They and ε are means over polarisations. The film is free-standing and has that mean ε, and the sunlight is AM1.5G. The sphere is far smaller than the wavelength, and a value for a range is a mean over photon energy. The dip is the lowest clear local minimum from 390 to 750 nm, and its place is only rough.", "r²SCAN puts the filled d bands of Au too high, so any transitions from them begin too low, in a true metal by some tenths of an eV. r²SCAN misplaces the f levels of La, so the transitions from or to them are unreliable.", "The lowest plasmon is taken as the first energy at which ε₁ rises through zero with an ε₂ under 2, or under 5 if that zero is sharp. The strongest peak of energy loss can lie far higher. Over 8 eV ε₁ often grazes zero, so the plasmon can be many eV wide, and another zero could have counted. Its energy hasn't been tested against measurement."], "structure": {"cell": {"a": 4.228, "c": 10.012}, "sites": [["La", "2a", 0, 0, 0], ["Ni", "2c", 0, 0.5, 0.25], ["Au", "2d", 0, 0.5, 0.75], ["Si", "4e", 0, 0, 0.3787]], "relaxed_in": "r²SCAN", "starting_structure": "a calculated one from the Open Quantum Materials Database"}, "values": {"unscreened_plasma_energy_of_free_electrons_eV": 4.87, "least_unscreened_plasma_energy_over_polarisations_eV": 4.42, "polarisation_of_plasmon_and_onset": "along c", "lowest_plasmon_eV": 14.78, "interband_onset_eV": null, "reflectance_percent": {"450 nm": 48, "550 nm": 44, "633 nm": 44, "650 nm": 44}, "permittivity_at_633_nm": {"ε1": 3.9, "ε2": 14}, "dip_in_reflectance": {"wavelength_nm": 610, "reflectance_percent": 43}, "interband_ε2": {"0.5 eV": 28, "0.75 eV": 32, "1 eV": 20, "1.25 eV": 13, "1.5 eV": 14, "2 eV": 14, "3 eV": 12, "5 eV": 10}, "colour_CIELAB": {"L*": 73, "a*": -1, "b*": -3, "C*": 3}, "sunlight_absorbed_by_an_opaque_piece_percent": 47, "daylight_through_a_10_nm_film_percent": 29, "width_of_hyperbolic_range_eV": 0.0, "absorption_of_a_small_sphere_in_water_um2_per_um3": {"400 to 700 nm": 16, "700 to 1350 nm": 8.3}, "mean_interband_ε2_from_800_to_2500_nm": 21}, "ground_state": {"method": "r²SCAN", "program": "dft", "energy_above_hull_meV_per_atom": 63, "magnetic_order": "none"}, "notes_on_the_results": {"notes": ["The free electrons' plasma energy is 4.87 eV (4.4 across c and 5.7 along c). The plasmon is given for light polarised along c, where the crystal conducts best. That polarisation's ε₁ first rises through zero at 1.68 eV, but with an ε₂ of 10 that is too damped to count as a plasmon. The lowest zero that is sharp, or has little loss, is the plasmon at 14.78 eV.", "Up to 8 eV, the mean ε₂ of the transitions between bands has local peaks of 32 at 0.7 eV, 16 at 2.5 eV and 11 at 4.2 eV. For light polarised along c, the ε₂ of the transitions between bands is already over 1 at 0.3 eV, the lowest energy that is looked at, so no onset is given. A clear window, in which it stays under 1 just above the plasmon, is looked for only where the plasmon lies under 5 eV.", "At 633 nm, depending on the polarisation, it reflects 45% across c and 41% along c, a contrast of 4 points.", "The absorption of a small sphere of it in water has no strong, clear peak between 0.5 and 5 eV, but rises to 43 μm² per μm³ by 5 eV. The sphere's plasmon needs ε₁ near −3.5 and a small ε₂.", "From 5.41 eV to 5.98 eV, ε₁ is negative for one polarisation and positive for another, and that is the widest of several such stretches. But to count as hyperbolic it has to be larger in size than ε₂ in both, and no such range is 0.05 eV wide. Within that stretch it comes nearest at 5.88 eV, where ε is −1.6 + 7.8i across c and 0.37 + 8.3i along c."]}, "run_times": {"this_property": ["r²SCAN single point with independent-particle optics (5 atoms, 600 k-points, 73 bands, k·p interpolation between the k-points): 47 s on 4 vCPUs (AMD EPYC)."]}}